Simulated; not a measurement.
{"formula": "Cu4SiP8", "space_group": "I4_1/a", "property": "vacancy", "of": {"defect": "Si vacancy", "ends_as": "P on Si's site beside a vacancy of P", "charge": 0}, "method": {"name": "r²SCAN supercell, relaxed in a fixed cell", "program": "dft", "known_error": "In 25 pure metals the vacancy's energy was 0.3 eV from the measured one on average and up to 1.1 eV off, and five vacancies other than O's in compounds with a gap were 0.2 to 1.1 eV too low; no alloy or metallic compound was checked, and of magnetic compounds only two oxides, whose O vacancies were 0.3 and 0.9 eV too high."}, "notes": ["It is in a supercell of 78 atoms that repeats every 12.1 Å.", "In the compound the chemical potential of Si is at most its element's, and wherever it is lower, the vacancy costs less by as much.", "Only the neutral defect was calculated, though in a crystal with a gap a charged one may cost less.", "The remaining notes are on the crystal's structure and ground state.", "The gap in r²SCAN is typically 20 to 30% too narrow, by our tests."], "caution": "Some of these results are doubtful; see the notes after them.", "structure": {"origin_choice": 2, "cell": {"a": 12.182, "c": 5.7}, "sites": [["Cu", "16f", 0.0121, 0.0481, 0.6893], ["Si", "4a", 0, 0.25, 0.125], ["P", "16f", 0.0886, 0.1356, 0.3715], ["P", "16f", 0.1536, 0.4776, 0.1041]], "relaxed_in": "r²SCAN", "starting_structure": "a calculated one from the Materials Project"}, "values": {"formation_energy_with_its_atom_put_in_its_element_eV": 2.44, "element_as": "Si (space group Fd-3m)", "change_of_net_moment_muB": 0.0}, "ground_state": {"method": "r²SCAN", "program": "dft", "energy_above_hull_meV_per_atom": 8, "magnetic_order": "none"}, "notes_on_the_results": {"notes": ["With no atom moved, it would take 4.77 eV in a run without spin, and perhaps far less with spin.", "Relaxing moves the nearest atoms: 4 P by 0.03 to 2.13 Å inwards. One P atom moves into the empty site and leaves its own, so the defect is an antisite beside a vacancy of P. The distances that shorten by 0.4 Å or more, to under 3.6 Å, are 2 P–P from 3.76 to 2.23 Å, 1 P–P from 3.53 to 2.22 Å, 1 Cu–Cu from 3.56 to 3.13 Å, 1 Cu–P from 4.14 to 3.42 Å, 3 Cu–P from 3.90 to 3.48 Å, 1 P–P from 4.51 to 3.34 Å and 1 more, which may include new bonds.", "The crystal's gap in r²SCAN is 1.42 eV, and the vacancy leaves no level deep in it, and no free electrons or holes.", "A learned potential (PET-OMat) gave DFT its first guess. It also pushed the atoms around this vacancy to look for other minima, and the lowest that it reached in that way led DFT to the form that counts. Such a search can miss a still lower one. Five further starting structures for DFT had a new bond or two between the vacancy's anions, or one anion moved into the empty site. Those gave no clearly lower form. Also relaxed: the same site from its first guess, 2.03 eV higher (its largest move is P's 0.24 Å); the same site from a starting structure with bonded anions, 2.10 eV higher (its largest move is Cu's 0.60 Å and its shortest new contact is Cu–Cu at 2.87 Å)."]}, "run_times": {"this_property": ["The learned potential PET-OMat, relaxations of a supercell with a vacancy (77 atoms, 1 defect position): 41 s on 16 vCPUs (Intel Xeon).", "r²SCAN relaxation in a fixed cell, 8 runs (2×2×2 k-mesh): from 31 s (77 atoms, 7 steps) to 72 s (77 atoms, 10 steps) on 16 vCPUs (AMD EPYC), summing to 6.5 min.", "r²SCAN single point, 16 runs (77 atoms): from 14 s (2×2×2 k-mesh) to 73 s (2×2×2 k-mesh, spin-polarised) on 16 vCPUs (AMD EPYC), summing to 13 min.", "r²SCAN single point, 2 runs (26 atoms): 11 s (48 k-points) and 12 s (24 k-points) on 4 vCPUs (AMD EPYC).", "Together these used 5.3 vCPU-hours.", "Its runs, timed or not, include those on the perfect crystal, but not any shared ones behind its element's energy."]}}